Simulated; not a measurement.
{"material": "amorphous Ge₃₃In₁₁Te₅₆", "family": "infrared chalcogenide glasses", "design": {"base": "Te", "second": "In", "second_percent": 11, "third": "Ge", "third_percent": 33, "fourth": null, "fourth_percent": 0}, "nominal_atomic_percent": {"Ge": 33.0, "In": 11.0, "Te": 56.0}, "method": "One cell of this glass, which learned potentials quenched from the melt and DFT then relaxed. One cell's values scatter about the glass's. The melts were cooled under a load, which was chosen to bring six trial glasses near their measured densities. So fast a quench leaves more disorder than a real glass has, and the composition may really crystallise or unmix. VASP then calculated the cells in r²SCAN+rVV10 at one k-point, without spin. A learned potential proposes how the ions follow a strain or a field, and directions in which it slides are pinned. That can leave one cell's modulus a fifth too high. The moduli are Voigt's averages, an upper bound. Neighbours are counted within 0.4 Å of the sum of their covalent radii but not across four-membered rings, and their means are over the atoms. The mean bond length averages each kind of bond's median. The formation energy is from the elements' crystals and molecules, with no correction. The electrons' responses are plain r²SCAN's. The spectrum is of independent electrons on a finer mesh, with the empty bands raised by HSE06's shift. Tauc's line is fitted where α is 100,000 to 400,000 per cm. The index is at 1550 nm, from that spectrum alone. The index leaves out the defects' absorption, below the Tauc gap or under 0.25 eV in r²SCAN. A nearly gapless cell's index can be a fifth from the others'.", "check_against_measurements": {"summary": "Against measurements on chalcogenide films and glasses, this method's mean error, and its root-mean-square error in a change, were: density 3% low and 4% (32 cases, and 1 with no value); Young's modulus 14% low and 20% (32 cases); index 7% high and 11% (18 cases); dielectric constant κ 4% high and 24% (8 cases, and 2 with no value); Tauc gap 22% low and 29% (27 cases). Over amorphous materials of all sorts, they were 1% high and 2% for 50 bond lengths, and 1% high and 13% for 53 coordination numbers. Between like materials the Tauc gap did no better than predicting no change. There were too few cases to judge dielectric constant κ. No formation energy or thermal conductivity was compared.", "properties": {"density": {"bar": "met", "least_change_taken_as_resolved": "10%"}, "Young's modulus": {"bar": "missed, with an error in a change of 20%, against a bar of 13% and 44% for predicting no change", "least_change_taken_as_resolved": "22%"}, "refractive index": {"bar": "missed, with an error in a change of 11%, against a bar of 3.5% and 22% for predicting no change", "least_change_taken_as_resolved": "13%"}, "mean bond length": {"bar": "missed, with an error in a change of 2.7% among films, against a bar of 2% and 22% for predicting no change", "least_change_taken_as_resolved": "4%"}, "mean coordination number": {"bar": "missed, with an error in a change of 13% (15% among films), against a bar of 10% and 69% for predicting no change", "least_change_taken_as_resolved": "17%"}}, "failed": {"Tauc gap, between like materials": "an error in a change of 29%, against a bar of 9% and 24% for predicting no change"}}, "atoms_in_the_cell": {"Ge": 32, "In": 10, "Te": 55}, "density_g_per_cm3": 5.536, "youngs_modulus_gpa": 27.853, "mean_coordination": 3.052, "mean_bond_length_angstrom": 2.765, "formation_energy_ev_per_atom": -0.041, "bulk_modulus_gpa": 19.703, "shear_modulus_gpa": 11.014, "failures": [], "structure_from_the_learned_potential": {"cubic_cell_side_angstrom": 14.561, "positions_angstrom": {"Ge": [[8.863, 8.83, 2.547], [2.411, 12.853, 2.247], [12.665, 12.279, 13.639], [5.383, 3.259, 1.66], [11.801, 13.313, 2.641], [2.421, 10.091, 12.725], [5.368, 5.44, 7.971], [4.87, 14.0, 0.082], [2.153, 2.582, 0.11], [10.527, 8.567, 9.93], [11.369, 6.962, 0.948], [13.451, 1.128, 0.674], [11.999, 14.098, 5.809], [1.182, 4.618, 5.531], [13.851, 9.92, 10.666], [3.398, 9.956, 8.811], [4.466, 1.859, 14.392], [6.306, 10.903, 1.628], [6.996, 2.924, 5.341], [2.421, 8.783, 1.358], [10.005, 1.725, 9.095], [14.446, 10.672, 3.971], [2.901, 12.031, 7.479], [8.725, 4.285, 0.731], [10.728, 10.575, 13.934], [8.326, 6.527, 5.786], [3.581, 3.584, 3.597], [13.924, 8.211, 4.62], [13.64, 6.192, 0.107], [0.822, 11.974, 6.026], [8.753, 0.172, 10.61], [0.267, 2.628, 8.685]], "In": [[11.964, 12.796, 9.365], [12.163, 5.816, 6.807], [4.828, 13.037, 11.171], [6.042, 9.773, 5.897], [7.661, 11.322, 9.215], [3.999, 1.658, 7.501], [2.723, 4.464, 11.446], [6.256, 4.691, 12.259], [9.103, 4.467, 8.917], [13.301, 3.207, 12.166]], "Te": [[13.475, 3.259, 6.415], [8.39, 11.522, 3.222], [12.129, 8.607, 12.213], [7.965, 1.196, 12.856], [0.374, 6.989, 6.74], [11.459, 0.056, 13.604], [14.051, 13.843, 7.458], [4.666, 1.388, 4.805], [5.07, 12.409, 6.144], [6.702, 13.996, 9.136], [2.736, 14.122, 9.116], [5.905, 8.74, 3.26], [0.393, 9.344, 14.431], [0.601, 1.218, 13.034], [12.415, 1.357, 10.112], [3.992, 8.206, 7.026], [11.523, 6.031, 9.543], [14.052, 12.881, 1.305], [2.603, 4.074, 7.788], [9.895, 14.229, 7.345], [1.437, 13.997, 4.493], [8.895, 3.866, 11.79], [9.611, 6.997, 13.508], [2.619, 10.441, 3.418], [4.657, 2.293, 11.799], [1.355, 2.293, 2.513], [7.997, 9.088, 14.465], [7.675, 6.864, 8.468], [9.83, 5.742, 2.701], [8.642, 10.161, 6.953], [11.396, 7.973, 5.152], [4.666, 6.36, 10.683], [14.253, 12.435, 11.434], [1.564, 8.596, 10.228], [6.94, 13.028, 13.385], [5.13, 13.246, 2.555], [11.625, 11.745, 4.734], [7.673, 2.308, 2.484], [2.244, 5.09, 14.128], [2.896, 12.922, 13.342], [6.211, 5.484, 0.478], [9.694, 13.022, 1.1], [0.136, 4.834, 10.351], [12.43, 9.971, 8.44], [11.942, 1.123, 3.73], [5.335, 10.223, 10.636], [5.952, 5.373, 4.949], [9.691, 12.247, 11.154], [14.343, 6.119, 2.856], [4.279, 8.766, 14.158], [11.602, 9.498, 1.72], [2.511, 6.659, 2.949], [9.699, 4.185, 6.105], [6.389, 2.885, 8.427], [12.131, 3.853, 0.008]]}}, "structure_relaxed_by_dft": {"cubic_cell_side_angstrom": 14.654, "positions_angstrom": {"Ge": [[8.956, 8.875, 2.652], [2.465, 12.973, 2.3], [12.787, 12.241, 13.658], [5.378, 3.266, 1.724], [11.956, 13.378, 2.641], [2.598, 10.112, 12.736], [5.338, 5.543, 8.069], [4.96, 14.117, 0.101], [2.148, 2.535, 0.091], [10.555, 8.593, 10.051], [11.434, 7.008, 0.957], [13.601, 1.033, 0.588], [12.08, 14.27, 5.837], [1.046, 4.494, 5.523], [13.963, 9.897, 10.712], [3.434, 9.995, 8.894], [4.48, 1.859, 14.526], [6.41, 11.004, 1.623], [6.98, 2.988, 5.46], [2.459, 8.846, 1.371], [10.076, 1.833, 9.116], [14.539, 10.763, 3.994], [2.882, 12.089, 7.612], [8.748, 4.165, 0.815], [10.716, 10.604, 14.072], [8.282, 6.64, 5.767], [3.562, 3.58, 3.62], [13.917, 8.276, 4.567], [13.658, 6.232, 14.602], [0.797, 12.005, 6.109], [8.81, 0.232, 10.615], [0.337, 2.669, 8.791]], "In": [[12.094, 12.875, 9.429], [12.156, 5.859, 6.811], [4.84, 13.19, 11.316], [6.053, 9.877, 5.905], [7.668, 11.456, 9.229], [4.055, 1.731, 7.605], [2.774, 4.489, 11.549], [6.319, 4.724, 12.407], [9.114, 4.593, 8.91], [13.406, 3.121, 12.233]], "Te": [[13.447, 3.196, 6.61], [8.501, 11.563, 3.243], [12.186, 8.658, 12.317], [8.104, 1.304, 12.887], [0.271, 6.955, 6.643], [11.566, 14.605, 13.611], [14.116, 13.94, 7.468], [4.676, 1.419, 4.884], [5.042, 12.492, 6.247], [6.717, 14.126, 9.231], [2.782, 14.233, 9.211], [5.978, 8.862, 3.243], [0.536, 9.404, 14.409], [0.65, 1.119, 13.066], [12.464, 1.335, 10.144], [3.993, 8.294, 7.038], [11.577, 6.062, 9.594], [14.199, 12.908, 1.276], [2.568, 4.136, 7.78], [9.969, 14.441, 7.334], [1.508, 14.052, 4.612], [8.992, 3.987, 11.856], [9.636, 7.082, 13.634], [2.631, 10.513, 3.425], [4.725, 2.301, 11.94], [1.328, 2.208, 2.486], [8.091, 9.238, 14.589], [7.633, 7.0, 8.487], [10.067, 5.556, 2.717], [8.66, 10.226, 6.982], [11.385, 8.054, 5.133], [4.717, 6.406, 10.82], [14.397, 12.421, 11.44], [1.616, 8.604, 10.244], [7.011, 13.214, 13.429], [5.219, 13.352, 2.569], [11.742, 11.899, 4.795], [7.691, 2.286, 2.572], [2.223, 5.059, 14.239], [2.957, 12.905, 13.591], [6.257, 5.488, 0.558], [9.815, 13.081, 1.121], [0.149, 4.848, 10.5], [12.463, 10.042, 8.535], [12.111, 1.128, 3.72], [5.384, 10.348, 10.724], [5.909, 5.436, 5.004], [9.77, 12.407, 11.149], [14.355, 6.227, 2.769], [4.363, 8.791, 14.299], [11.699, 9.539, 1.726], [2.425, 6.704, 2.949], [9.705, 4.304, 6.037], [6.432, 2.985, 8.609], [12.215, 3.866, 14.594]]}}, "run_times": ["melt and quench on a learned NEP in LAMMPS, and an anneal on PET-MAD-S 1.6, 6 runs (96 to 103 atoms): 683 to 1,848 s each on 4 vCPUs (AMD EPYC).", "r²SCAN+rVV10 relaxation in VASP, 6 runs (96 to 103 atoms): 417 to 777 s each on 16 vCPUs (AMD EPYC, Intel Xeon).", "r²SCAN response to a field in VASP, with no result, 2 runs: 45 to 56 s each on 16 vCPUs (Intel Xeon).", "r²SCAN+rVV10 elastic constants in VASP, 6 runs (96 to 103 atoms): 702 to 1,306 s each on 16 vCPUs (AMD EPYC, Intel Xeon).", "HSE06 levels in VASP, 4 runs (96 to 103 atoms): 156 to 223 s each on 16 vCPUs (AMD EPYC, Intel Xeon).", "r²SCAN optical spectrum in VASP, 4 runs (96 to 103 atoms): 397 to 657 s each on 16 vCPUs (AMD EPYC, Intel Xeon).", "r²SCAN response to a field in VASP, 2 runs (101 to 103 atoms): 3,127 to 4,265 s each on 16 vCPUs (AMD EPYC).", "r²SCAN+rVV10 force constants in VASP, 2 runs (101 to 103 atoms): 468 to 706 s each on 16 vCPUs (Intel Xeon)."]}